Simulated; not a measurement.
{"formula": "CuCr2O4", "space_group": "I4_1/amd", "property": "Bader charges", "method": {"name": "r²SCAN+U (U = 1 eV on Cr), with Bader's analysis of the density", "program": "our DFT code", "known_error": "In our tests on over 100 crystals, our DFT code's and VASP's mean charges of an element differed by 0.01 e in the median, and by about 0.3 e at most, in perchlorates, where our DFT code's match a calculation with all the electrons."}, "notes": ["A Bader charge is not an oxidation state: in a salt it's usually smaller, and in an alloy it also counts how the atoms share the space.", "Our own script averages the atoms' charges, and gives any maximum of the density on a bond between two like atoms of a non-metal or metalloid to those atoms.", "The remaining notes are on the crystal's structure and ground state.", "r²SCAN binds monovalent Cu in oxides too weakly against divalent Cu and the metal, by about 0.1 eV for each Cu atom in our test against measurement. So it makes Cu₂O unstable against CuO and Cu, though the real one is stable.", "r²SCAN+U can choose the wrong magnetic order, or give one to a crystal that really has none."], "caution": "The crystal's structure or ground state is in some doubt; see the notes after the results.", "structure": {"origin_choice": 2, "cell": {"a": 6.034, "c": 7.817}, "sites": [["Cu", "4a", 0, 0.75, 0.125], ["Cr", "8d", 0, 0, 0.5], ["O", "16h", 0, 0.0357, 0.2483]], "relaxed_in": "r²SCAN+U (U = 1 eV on Cr)", "starting_structure": "a measured one from the Crystallography Open Database"}, "values": {"mean_charges_e": {"Cu": 1.16, "Cr": 1.86, "O": -1.22}, "mean_basin_volumes_Å3": {"Cu": 10.9, "Cr": 7.5, "O": 11.3}}, "ground_state": {"method": "r²SCAN+U", "program": "our DFT code", "energy_above_hull_meV_per_atom": 15, "magnetic_order": "ferrimagnetic"}, "notes_on_the_results": {"notes": ["The remaining notes are on the crystal's structure and ground state.", "The gap depends on the magnetic order: on the k-points of the final runs in r²SCAN+U, an order with opposed spins at +4.4 meV per Cu or Cr atom has a gap about 0.4 eV wider than the given order's.", "The crystal has moments on Cu, which has no U, and in our tests on such compounds so narrow a gap in r²SCAN+U was typically a seventh of HSE06's."]}, "run_times": {"this_property": ["Our DFT code, r²SCAN+U single point with Bader charges (14 atoms, 7×7×7 k-mesh, spin-polarised): 51 s on 4 vCPUs (AMD EPYC)."]}}